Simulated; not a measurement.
{"formula": "Ga7Te10", "space_group": "R32", "property": "relaxed structure and formation energy", "method": {"name": "r²SCAN+rVV10", "program": "dft", "known_error": "On compounds with a large volume per atom in our tests, it missed measured formation enthalpies by 0.06 eV per atom and volumes by 1.7% on average. Its competing phases and elements may have used any of our builds. Put on one zero, their energies agreed within 0.13 meV per atom in nine of ten, but about one magnetic run in fifty ended in another state."}, "notes": ["A learned potential took the relaxation's first steps, and DFT finished it. No distortion of lower symmetry was looked for, except any that an order of spins or orbitals brings, so the crystal may be unstable against one.", "The values with spin–orbit coupling rest on a further run, with no atom moved. All the others leave it out.", "The hull is built from a list of measured and predicted phases of these elements, in the same method. Most of those were relaxed by a learned potential and then loosely by DFT, which in a few left the potential's cell as it was.", "A label such as Ga1 counts that element's sites, in the structure's order.", "The formation energy is relative to α-Ga and trigonal Te.", "Our list of phases has no other structure of this formula, so none was compared.", "Without spin–orbit coupling, a narrow gap in r²SCAN+rVV10 of a compound of Sb, Te, Hg or Tl can be too wide as well as too narrow."], "structure": {"cell": {"a": 14.389, "c": 17.886}, "sites": [["Ga", "6c", 0, 0, 0.069], ["Ga", "18f", 0.0042, 0.4166, 0.7488], ["Ga", "18f", 0.0787, 0.1929, 0.2691], ["Te", "6c", 0, 0, 0.332], ["Te", "9d", 0.5872, 0, 0], ["Te", "9e", 0.1717, 0, 0.5], ["Te", "18f", 0.0316, 0.4665, 0.3954], ["Te", "18f", 0.0532, 0.8621, 0.1279]], "relaxed_in": "r²SCAN+rVV10", "before_relaxation": {"source": "a measured one from the Crystallography Open Database", "space_group": "R32", "cell": {"a": 14.323, "c": 17.855}, "sites": [["Ga", "6c", 0, 0, 0.0693], ["Ga", "18f", 0.0031, 0.4171, 0.7489], ["Ga", "18f", 0.0805, 0.1937, 0.269], ["Te", "6c", 0, 0, 0.332], ["Te", "9d", 0.5898, 0, 0], ["Te", "9e", 0.1697, 0, 0.5], ["Te", "18f", 0.0318, 0.4661, 0.3961], ["Te", "18f", 0.0517, 0.8603, 0.1279]]}}, "values": {"formation_energy_eV_per_atom": -0.388, "energy_above_hull_meV_per_atom": 0, "cohesive_energy_eV_per_atom": 3.11, "band_gap_eV": 1.15, "gap_is_direct": false, "least_direct_gap_eV": 1.18, "density_g_per_cm3": 5.48, "volume_Å3_per_atom": 31.44, "magnetic_order": "none", "formation_energy_with_spin_orbit_eV_per_atom": -0.38, "band_gap_with_spin_orbit_eV": 1.06, "least_direct_gap_with_spin_orbit_eV": 1.13, "dimensions_of_bonding": 3, "is_polar": false, "nearest_neighbours_Å": {"Ga–Ga": 2.47, "Ga–Te": 2.56}, "neighbours": {"Ga1": "1 Ga at 2.47 Å and 3 Te at 2.67 Å [GaTe₃, with angles of 106°]", "Ga2 and Ga3": "4 Te at 2.56 to 2.67 Å [GaTe₄ tetrahedron, angles 97 to 124°]", "Te1, Te4 and Te5": "3 Ga at 2.65 to 2.67 Å", "Te2 and Te3": "2 Ga at 2.56 to 2.58 Å (91 to 108° apart)"}, "lowest_mixture_of_other_formulas": [{"formula": "Ga2Te3", "space_group": "Cc", "share_of_atoms": 0.882, "formation_energy_eV_per_atom": -0.382, "structure_is_from": "the Materials Project"}, {"formula": "GaTe", "space_group": "C2/m", "share_of_atoms": 0.118, "formation_energy_eV_per_atom": -0.416, "structure_is_from": "the Materials Project"}], "energy_above_that_mixture_meV_per_atom": -2}, "measured": ["Measured at an unlisted temperature: a = 14.323 Å and c = 17.855 Å (Zeitschrift für Kristallographie 210, 57, 1995; COD 8104084). The relaxed volume is 1.1% larger. In the measured cell, the relaxed fractional coordinates put every atom within 0.04 Å of its measured place.", "The measured enthalpy of formation is −0.584 eV per atom, relying on a tabulated enthalpy of Ga₂Te₃, at 298 K, by the electromotive force method, taken here to be of the form with space group R32 (Moroz et al., Physics and Chemistry of Solid State, 2023).", "A measured enthalpy of formation is usually for about 298 K, and from the elements in their standard states. It includes zero-point motion and the heat that the compound and its elements take up from 0 K, which a calculated formation energy leaves out.", "Measured: formation enthalpy -958 kJ/mol, or -0.584 eV per atom (relying on a tabulated enthalpy of Ga₂Te₃, at 298 K, by the electromotive force method).", "Measured: formation enthalpy -958 kJ/mol (relying on a tabulated enthalpy of Ga₂Te₃, at 298 K, by the electromotive force method).", "Measured: volume 31.10 Å³/atom (diffraction)."], "notes_on_the_results": {"notes": ["Through its 3 Te, Ga1 shares corners with 6 Ga (Ga–Te–Ga 107 to 108°). Through its 4 Te, Ga2 shares an edge with 1 Ga, and corners with 5 Ga (Ga–Te–Ga 91 to 107°). Through its 4 Te, Ga3 shares corners with 7 Ga (Ga–Te–Ga 94 to 108°).", "The relaxed crystal is itself among the listed phases, one from the Materials Project, and the Materials Project or the COD lists a sample in its space group.", "No moments survive from a start with parallel spins.", "The band gap is indirect, from a point near k = (0.33, 0, 0) to the zone-boundary point k = (0.5, 0, 0.5). At their nearest, the two edges' k-points lie 0.19 Å⁻¹ apart. The least direct gap lies at the zone-boundary point k = (0.5, 0, 0.5). Here k is in the reciprocal axes of the conventional cell."]}, "run_times": {"relaxation_and_ground_state": ["The learned potential PET-MAD, first guess at the structure, which DFT may not use (34 atoms): 8 s on 4 vCPUs (AMD EPYC).", "r²SCAN+rVV10 single point, 3 runs (34 atoms): from 44 s (2×2×2 k-mesh) to 3.6 min (3×3×3 k-mesh, spin-polarised) on 4 vCPUs (Intel Xeon), summing to 6.1 min.", "r²SCAN+rVV10 relaxation (34 atoms, 3×3×3 k-mesh, 7 steps): 89 s on 4 vCPUs (AMD EPYC 9R45).", "r²SCAN+rVV10 single point with band energies (34 atoms, 3×3×3 k-mesh, bands at 26 k-points): 2.4 min on 4 vCPUs (Intel Xeon 6975P-C).", "r²SCAN+rVV10 single point with band energies, 2 runs (34 atoms, 3×3×3 k-mesh): 4 s (bands at 15 k-points) and 5 s (bands at 34 k-points) on one H100 GPU.", "r²SCAN+rVV10+SOC single point with band energies (34 atoms, 2×2×2 k-mesh, bands at 10 k-points): 60 s on 16 vCPUs (AMD EPYC).", "Together these used 56 vCPU-minutes and 9 s of an H100."]}}